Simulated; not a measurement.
{"formula": "K2Na4BiSb", "space_group": "P-6m2", "property": "refractive index and optical absorption", "method": {"name": "r²SCAN+rVV10 by independent particles, moved to HSE06's gap, without excitons, local fields, phonons or spin–orbit coupling", "program": "dft", "known_error": "In our test on PbTe, whose gap spin–orbit coupling nearly closes, this method falsely made it a solar cell of 28% efficiency."}, "notes": ["If p, d or f levels of Bi and Sb form a band edge, spin–orbit coupling mixes them, which can shrink the spread between polarisations.", "The onsets share the error of HSE06's gap. In our tests on 56 compounds of Tl, Pb or Bi, HSE06 without spin–orbit coupling missed the measured gap by 0.5 eV on average, and was usually too wide.", "The remaining notes are on the crystal's structure and ground state.", "The ground state's two gaps alone don't show whether spin–orbit coupling has inverted the bands.", "Without spin–orbit coupling, the gap in r²SCAN+rVV10 of a compound of Pb, Bi or Po can be far wider than the real one, as it is in PbTe and Bi₂Te₃.", "With spin–orbit coupling a gap in r²SCAN+rVV10 is usually too narrow, unless the bands are inverted, so it needn't be nearer the real one than the gap without."], "caution": "Some of these results are doubtful; see the notes after them.", "structure": {"cell": {"a": 5.826, "c": 9.452}, "sites": [["K", "1a", 0, 0, 0], ["K", "1b", 0, 0, 0.5], ["Na", "2h", "1/3", "2/3", 0.3307], ["Na", "2i", "2/3", "1/3", 0.1735], ["Bi", "1c", "1/3", "2/3", 0], ["Sb", "1f", "2/3", "1/3", 0.5]], "relaxed_in": "r²SCAN+rVV10", "starting_structure": "a calculated one from the Open Quantum Materials Database"}, "values": {"refractive_index_at_long_wavelengths": 3.01, "electronic_permittivity": 9.05, "refractive_index_at_589_nm": 3.92, "refractive_index_at_589_nm_by_polarisation": {"across c": 3.19, "along c": 5.07}, "birefringence_at_long_wavelengths": 0.234, "birefringence_at_589_nm": 1.874, "abbe_number": null, "onset_of_direct_absorption_at_1_per_μm_eV": 0.57, "onset_above_band_gap_eV": 0.11, "onset_of_direct_absorption_at_10_per_μm_eV": 1.82, "direct_absorption_at_589_nm_per_μm": 26, "efficiency_of_an_ideal_solar_cell_0.5_μm_thick_by_direct_absorption_percent": 12.1}, "ground_state": {"method": "r²SCAN+rVV10", "program": "dft", "energy_above_hull_meV_per_atom": 98, "magnetic_order": "none"}, "notes_on_the_results": {"notes": ["Spin–orbit coupling takes much of HSE06's gap, so this spectrum, which lacks it, may be far from the real one.", "Every transition is moved up by 0.04 eV, which makes the least direct gap 0.46 eV, as in HSE06. That is also its band gap.", "The transition across r²SCAN+rVV10's least direct gap, at Γ, is allowed: its Kane energy 2|p|²/m is 2.38 eV, as a mean over polarisations (0.00 across c and 7.1 along c). Another strong transition lies only 0.08 eV higher, and isn't counted.", "Some polarisation reaches 1 per μm at 0.50 eV, and at 0.60 eV all of them do, a spread of 0.09 eV. By axis, it is first reached at 0.60 eV across c and 0.50 eV along c.", "Up to 7 eV, the mean ε₂, smoothed by 0.1 eV, has peaks of 12 at 2.3 eV and 10 at 3.6 eV.", "Light of 589 nm lies above the direct gap, so the index there is the real part of a complex one, which we haven't tested and which can change fast with the wavelength. The mean index doesn't rise from 656 nm to 486, where it is 3.77 and 2.96, so it has no Abbe number.", "Sunlight (AM1.5G) offers 66.8 mA/cm² above the band gap of 0.46 eV, of which a film 500 nm thick on a mirror, with no reflection at its front, absorbs 63.5. With only the radiative loss of a perfect absorber with that gap, a film's efficiency would be 12.1%.", "Spin–orbit coupling, which is left out, narrows the least direct gap by 0.37 eV, and may move the onsets by as much. A solar cell's efficiency could be far from this one.", "Spin–orbit coupling may invert these bands, which would make this spectrum's edge false."]}, "run_times": {"this_property": ["HSE06 single point with band energies (8 atoms, 75 k-points, bands at 4 k-points): 20 s on 16 vCPUs (AMD EPYC).", "r²SCAN+rVV10 single point with independent-particle optics (8 atoms, 144 k-points, 90 bands, k·p interpolation between the k-points): 1.8 min on 4 vCPUs (Intel Xeon).", "r²SCAN+rVV10 single point with independent-particle optics (8 atoms, 144 k-points, 1 k-point for the optics, 12 empty bands): 55 s on 4 vCPUs (Intel Xeon).", "Together these used 16 vCPU-minutes."]}}